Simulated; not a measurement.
{"material": "Pt(001) on LaGaO₃(120) (orthorhombic perovskite structure)", "family": "metal films on oxides and halides", "design": {"metal": "Pt(001)", "substrate": "LaGaO3(120)"}, "interface": "Pt(001) on LaGaO₃(120) (orthorhombic perovskite structure)", "metal_structure": "fcc", "model": "A clean film on a clean face, at 0 K. It is strained to a common cell with at least six of its atoms to a layer, and never to a smaller one or a multiple of that, even where the two lattices match, so it usually meets the face at many different sites. The work of adhesion is the work to part them, or twice the metal's surface energy if that is less. The contact angle follows from it by the Young–Dupré equation.", "method": "r²SCAN+rVV10 with PAW at 450 eV, in the DFT code. The learned potential PET-MAD searched for the face's reconstruction and the film's placing, and DFT relaxed the lowest that it found, with the ceramic's lower half held and the film's outer layers rigid. There is no dipole correction. Each material's crystal and surface energy, and an insulator's band edges, were calculated once beforehand, and aren't among this design's timed runs.", "check_against_measurements": {"summary": "The work of adhesion was compared with published wetting, mostly read at second hand (Harding 1970, Ogino 1973, Li 1992, Gladkikh 2015, and others). Nearly all is of liquid drops, whose works were divided by 0.78, the median ratio of the liquids' measured tensions to the calculated surface energies. On 46 pairs, changes were 0.73 J/m² off, against 0.84 for predicting none, but changes of substrate alone were no better than predicting none, and Fe, Co and Ni on silica came out about 1 J/m² too low. So the least change is supported only for a change of metal. A single contact angle, fitted to all pairs, does better, at 0.60. Pairs that reacted in the laboratory were left out, though some are allowed here, such as Ti on MgO. The angle was not scored, and the height and the barrier are unchecked. Three pairs that were found later, on Y₂O₃ and BaTiO₃, were missed by 0.4 to 0.6 J/m², and leave those figures nearly as they are. Only 16 of the listed crystals were compared, so the rest are unchecked, as are films of Sb, Bi and compounds.", "properties": {"work of adhesion": {"bar": "missed, with an error in a change of 0.73 J/m² where at most 0.45 was allowed, and 73% of signs right where 80% were needed", "least_change_taken_as_resolved": "0.8 J/m²"}}, "failed": {"a work of adhesion's change between two substrates": "an error in a change of 0.68 J/m², against a bar of 0.45 and 0.60 for predicting no change"}}, "work_of_adhesion_J_per_m2": 1.45, "work_to_part_J_per_m2": 1.45, "work_to_part_before_sides_relax_J_per_m2": 2.17, "work_to_part_by_PET_MAD_J_per_m2": 0.94, "given_back_as_sides_relax_J_per_m2": {"film": 0.19, "ceramic": 0.53}, "contact_angle_degrees": 115, "metal_surface_energy_J_per_m2": 2.5, "ceramic_surface_energy_mean_of_both_faces_J_per_m2": 1.56, "first_layer_above_highest_ceramic_atom_angstrom": 1.85, "first_layer_to_nearest_ceramic_atom": {"Pt–O": {"least_angstrom": 2.0, "mean_angstrom": 2.83, "film_atoms": 10, "film_atoms_near_the_least": 3, "near_means_within_angstrom": 0.35}, "Pt–La": {"least_angstrom": 2.95, "mean_angstrom": 3.54, "film_atoms": 10, "film_atoms_near_the_least": 4, "near_means_within_angstrom": 0.35}, "Pt–Ga": {"least_angstrom": 2.52, "mean_angstrom": 3.35, "film_atoms": 10, "film_atoms_near_the_least": 2, "near_means_within_angstrom": 0.35}}, "in_the_top_angstrom_of_a_cell_of_the_bare_face": "2 O and 1 La", "area_angstrom2": 74.0, "film_principal_strains": [-0.008, -0.0325], "angle_as_laid_between_film_shortest_in_plane_bond_and_face_shortest_repeat_degrees": 0.0, "k_mesh": [5, 2, 1], "electron_barrier_with_HSE06_edges_eV": 3.38, "ceramic_HSE06_gap_on_its_mesh_eV": 5.53, "barrier_range_over_the_middle_atoms_eV": 0.58, "barrier_definition": "The bulk's HSE06 conduction edge, lined up on the electrostatic potential at the slab's middle atoms, less the slab's r²SCAN+rVV10 Fermi level. The range is the span of those atoms' line-ups. That span is between single sites of a thin, relaxed slab, and isn't the mean's error. In 173 test designs the innermost atoms alone moved the mean by at most about 0.25 eV.", "bulk_HSE06_and_r2SCAN_edges_seconds_on_16_CPUs": 175, "crystals": ["LaGaO₃ is indexed in Pnma, with a = 5.481 Å, b = 7.755 Å, c = 5.508 Å, as DFT relaxed it. It started from the Crystallography Open Database's entry 1526869, which PET-MAD relaxed first."], "structure_relaxed_by_PET_MAD": {"cell_angstrom": [[0.0, 5.508, 0.0], [-13.428, 0.0, 0.0], [0.0, 0.0, 28.329]], "elements": ["O", "O", "La", "O", "Ga", "Ga", "O", "La", "O", "O", "O", "O", "La", "O", "Ga", "Ga", "O", "La", "O", "O", "O", "O", "La", "O", "Ga", "Ga", "O", "La", "O", "O", "O", "O", "La", "O", "Ga", "Ga", "O", "La", "O", "O", "O", "O", "La", "O", "Ga", "Ga", "O", "La", "O", "O", "O", "O", "La", "O", "Ga", "Ga", "O", "La", "O", "O", "Pt", "Pt", "Pt", "Pt", "Pt", "Pt", "Pt", "Pt", "Pt", "Pt", "Pt", "Pt", "Pt", "Pt", "Pt", "Pt", "Pt", "Pt", "Pt", "Pt", "Pt", "Pt", "Pt", "Pt", "Pt", "Pt", "Pt", "Pt", "Pt", "Pt", "Pt", "Pt", "Pt", "Pt", "Pt", "Pt", "Pt", "Pt", "Pt", "Pt"], "positions_angstrom": [[-12.5, 0.548, 5.5], [-5.732, 4.667, 5.714], [-1.047, 5.444, 6.384], [-7.574, 2.326, 6.558], [-11.152, 5.506, 6.522], [-4.421, 0.019, 6.577], [-0.87, 3.146, 6.55], [-7.69, 0.042, 6.486], [-3.196, 1.364, 6.61], [-9.814, 4.277, 6.776], [-10.318, 1.453, 7.332], [-3.433, 4.195, 7.437], [-12.398, 2.671, 7.899], [-5.589, 0.497, 8.012], [-2.248, 2.703, 7.809], [-8.956, 2.759, 7.796], [-12.283, 5.054, 8.016], [-5.59, 2.873, 7.903], [-1.051, 1.226, 8.467], [-7.623, 4.105, 8.588], [-8.114, 1.268, 8.983], [-1.228, 4.042, 9.093], [-10.095, 0.018, 9.54], [-3.394, 2.343, 9.405], [-6.724, 0.02, 9.611], [-0.018, 5.489, 9.59], [-10.064, 3.145, 9.445], [-3.258, 5.47, 9.649], [-12.252, 1.498, 10.022], [-5.337, 4.251, 10.165], [-5.861, 1.515, 10.552], [-12.408, 4.218, 10.67], [-7.944, 2.754, 11.016], [-1.154, 0.348, 11.146], [-11.19, 2.772, 11.075], [-4.475, 2.741, 11.079], [-7.8, 5.168, 11.181], [-1.034, 2.76, 11.183], [-9.963, 1.361, 11.535], [-3.088, 3.953, 11.751], [-3.607, 1.191, 12.054], [-10.133, 4.087, 12.056], [-5.719, 0.034, 12.715], [-12.263, 2.379, 12.836], [-2.193, -0.046, 12.843], [-8.954, 5.547, 12.78], [-5.516, 3.181, 12.76], [-12.243, 5.469, 12.846], [-7.8, 1.559, 13.175], [-0.899, 4.138, 13.332], [-1.301, 1.496, 13.592], [-7.911, 4.211, 13.73], [-3.386, 2.65, 14.097], [-10.263, 0.462, 14.062], [-6.776, 2.792, 14.205], [-0.049, 2.807, 14.38], [-3.476, 5.034, 14.315], [-10.021, 2.762, 14.142], [-5.518, 1.421, 14.651], [-12.009, 4.017, 14.881], [-22.063, 4.646, 16.825], [-19.52, 3.761, 16.506], [-16.982, 4.95, 16.41], [-14.247, 4.735, 16.825], [-24.866, 4.656, 16.712], [-21.94, 7.414, 16.802], [-19.359, 6.466, 16.56], [-16.825, 7.586, 16.928], [-14.099, 7.496, 16.688], [-24.804, 7.362, 16.889], [-23.492, 5.922, 18.757], [-20.743, 5.959, 18.805], [-18.089, 5.915, 18.814], [-15.458, 6.063, 18.802], [-12.782, 5.995, 18.822], [-23.471, 3.2, 18.823], [-20.791, 3.209, 18.871], [-18.15, 3.226, 18.877], [-15.463, 3.33, 18.825], [-12.768, 3.248, 18.811], [-22.151, 4.596, 20.866], [-19.466, 4.596, 20.866], [-16.78, 4.596, 20.866], [-14.094, 4.596, 20.866], [-24.837, 4.596, 20.866], [-22.151, 7.35, 20.866], [-19.466, 7.35, 20.866], [-16.78, 7.35, 20.866], [-14.094, 7.35, 20.866], [-24.837, 7.35, 20.866], [-23.494, 5.973, 22.829], [-20.808, 5.973, 22.829], [-18.123, 5.973, 22.829], [-15.437, 5.973, 22.829], [-12.752, 5.973, 22.829], [-23.494, 3.219, 22.829], [-20.808, 3.219, 22.829], [-18.123, 3.219, 22.829], [-15.437, 3.219, 22.829], [-12.752, 3.219, 22.829]]}, "structure_relaxed_by_DFT": {"cell_angstrom": [[0.0, 5.508, 0.0], [-13.428, 0.0, 0.0], [0.0, 0.0, 28.329]], "elements": ["O", "O", "La", "O", "Ga", "Ga", "O", "La", "O", "O", "O", "O", "La", "O", "Ga", "Ga", "O", "La", "O", "O", "O", "O", "La", "O", "Ga", "Ga", "O", "La", "O", "O", "O", "O", "La", "O", "Ga", "Ga", "O", "La", "O", "O", "O", "O", "La", "O", "Ga", "Ga", "O", "La", "O", "O", "O", "O", "La", "O", "Ga", "Ga", "O", "La", "O", "O", "Pt", "Pt", "Pt", "Pt", "Pt", "Pt", "Pt", "Pt", "Pt", "Pt", "Pt", "Pt", "Pt", "Pt", "Pt", "Pt", "Pt", "Pt", "Pt", "Pt", "Pt", "Pt", "Pt", "Pt", "Pt", "Pt", "Pt", "Pt", "Pt", "Pt", "Pt", "Pt", "Pt", "Pt", "Pt", "Pt", "Pt", "Pt", "Pt", "Pt"], "positions_angstrom": [[-12.5, 0.548, 5.5], [-5.732, 4.667, 5.714], [-1.047, 5.444, 6.384], [-7.574, 2.326, 6.558], [-11.152, 5.506, 6.522], [-4.421, 0.019, 6.577], [-0.87, 3.146, 6.55], [-7.69, 0.042, 6.486], [-3.196, 1.364, 6.61], [-9.814, 4.277, 6.776], [-10.318, 1.453, 7.332], [-3.433, 4.195, 7.437], [-12.398, 2.671, 7.899], [-5.589, 0.497, 8.012], [-2.248, 2.703, 7.809], [-8.956, 2.759, 7.796], [-12.283, 5.054, 8.016], [-5.59, 2.873, 7.903], [-1.051, 1.226, 8.467], [-7.623, 4.105, 8.588], [-8.114, 1.268, 8.983], [-1.228, 4.042, 9.093], [-10.095, 0.018, 9.54], [-3.394, 2.343, 9.405], [-6.724, 0.02, 9.611], [-0.018, 5.489, 9.59], [-10.064, 3.145, 9.445], [-3.258, 5.47, 9.649], [-12.252, 1.498, 10.022], [-5.337, 4.251, 10.165], [-5.861, 1.507, 10.559], [-12.408, 4.214, 10.676], [-7.936, 2.753, 10.994], [-1.147, 0.346, 11.152], [-11.182, 2.768, 11.056], [-4.47, 2.742, 11.049], [-7.793, 5.157, 11.195], [-1.032, 2.753, 11.152], [-9.959, 1.356, 11.541], [-3.094, 3.957, 11.757], [-3.602, 1.201, 12.041], [-10.132, 4.077, 12.066], [-5.705, 0.043, 12.688], [-12.269, 2.36, 12.817], [-2.193, -0.044, 12.822], [-8.957, 5.538, 12.768], [-5.528, 3.195, 12.739], [-12.25, 5.464, 12.819], [-7.796, 1.549, 13.174], [-0.91, 4.139, 13.334], [-1.312, 1.506, 13.577], [-7.942, 4.199, 13.771], [-3.386, 2.674, 14.043], [-10.266, 0.46, 14.058], [-6.776, 2.795, 14.172], [-0.05, 2.791, 14.342], [-3.489, 5.043, 14.297], [-10.026, 2.742, 14.11], [-5.502, 1.441, 14.622], [-12.019, 4.007, 14.823], [-22.089, 4.653, 16.758], [-19.56, 3.796, 16.46], [-17.003, 4.88, 16.39], [-14.232, 4.697, 16.789], [-24.843, 4.65, 16.647], [-21.961, 7.421, 16.77], [-19.373, 6.496, 16.514], [-16.79, 7.507, 16.912], [-14.067, 7.452, 16.645], [-24.789, 7.353, 16.868], [-23.478, 5.94, 18.716], [-20.74, 5.986, 18.753], [-18.085, 5.938, 18.768], [-15.438, 6.027, 18.754], [-12.765, 5.988, 18.763], [-23.468, 3.23, 18.766], [-20.778, 3.24, 18.808], [-18.132, 3.267, 18.764], [-15.441, 3.305, 18.756], [-12.756, 3.255, 18.747], [-22.142, 4.612, 20.773], [-19.457, 4.612, 20.773], [-16.771, 4.612, 20.773], [-14.086, 4.612, 20.773], [-24.828, 4.612, 20.773], [-22.142, 7.366, 20.773], [-19.457, 7.366, 20.773], [-16.771, 7.366, 20.773], [-14.086, 7.366, 20.773], [-24.828, 7.366, 20.773], [-23.485, 5.989, 22.736], [-20.8, 5.989, 22.736], [-18.114, 5.989, 22.736], [-15.428, 5.989, 22.736], [-12.743, 5.989, 22.736], [-23.485, 3.235, 22.736], [-20.8, 3.235, 22.736], [-18.114, 3.235, 22.736], [-15.428, 3.235, 22.736], [-12.743, 3.235, 22.736]]}, "notes_on_the_results": {"warnings": ["Relaxed from where they part, the two sides would give 1.50 J/m². The work to part is less, since a side lies lower when it's relaxed as it was first made."]}, "run_times": ["search of a film's placings with PET-MAD (100 atoms): 65 s on 16 vCPUs (AMD EPYC).", "r²SCAN+rVV10 relaxation of a slab, 5 runs (40 to 100 atoms): 66 to 378 s each on 16 vCPUs (AMD EPYC).", "r²SCAN+rVV10 levels of a slab (100 atoms): 131 s on 16 vCPUs (Intel Xeon)."]}